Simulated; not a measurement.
{"material": "amorphous SiO₂/largely crystalline HfO₂ with an oxide layer of Ge, at 10.9×10¹⁴ cations/cm²", "family": "thinner and thicker dipole layers between amorphous silica and largely crystalline hafnia", "design": {"dopant": "Ge", "codopant": null, "share": 50, "cations": 12}, "added_cations_1e14_per_cm2": {"Ge": 10.88}, "method": "Learned potentials made this structure. NEP89 quenched the two films, and PET-MAD relaxed them, and then, with every mass set to 25 u, melted the middle of the stack at 5000 K, held it at 3200 K for 4.5 ps, cooled it to 1400 K in 9 ps and then to 100 K, and relaxed it. r²SCAN at 500 eV (PAW, Γ point, dipole correction) then relaxed it for up to 12 steps, towards 0.12 eV/Å. Atoms tagged 0 stayed where the potentials put them, and those tagged 2 moved as one body. The undoped stacks' and crystalline oxides' values were calculated beforehand in the DFT code, with the same PAW files. A threshold shift is the vacuum step of a blank, which is the same stack with a layer of HfO₂, less this stack's. The blank's layer has as many cations as this one. What HSE06 adds to the blank is taken from a blank with eight. No cell was tested for whether bonds still join the silica to the hafnia.", "check_against_measurements": "At this dose the method failed its check. With La, Al and Y, mean shifts from the blank were 0.37 V off, where predicting no shift gives 0.29, though the three came out in the measured order. From the stack with no layer, which wasn't the check's zero, they were 0.20 V off. The measured values were interpolated or scaled from other doses, and the other elements and quantities are unchecked at this one. No measured shift was compared for Ge.", "limits": "There is no silicon channel, gate metal or fixed charge, and the layer was put at the interface by hand. The potentials have no explicit long-range electrostatics. PET-MAD's energies favour large dipoles more than r²SCAN's do, so it probably exaggerates differences between layers. The slab's free faces can set its gap. The melt's height is fixed by an assumed volume for each oxide, which the added thickness mostly repeats.", "note": "This is one small glass. Its step scatters from glass to glass by 0.6 to 1.2 V, depending on the layer, so only the mean of many is a prediction. A state's shares are as the DFT code divides it among the atoms, and another division would give other shares.", "zero_of_the_shifts": "The blank only adds HfO₂ to HfO₂, which should shift nothing, yet its vacuum step lies 0.41 ± 0.05 V from that of the stack with no layer, for an unknown cause. So the zero of these shifts is unsure by about that much, and those from the blank were mostly more negative than the measured ones. This layer's mean shift is negative from the blank and positive from the stack with no layer, so the calculation doesn't show which way it moves a threshold.", "threshold_shift_of_all_cells_V": {"mean": -0.323, "standard_error": 0.074, "cells": 127, "mean_from_the_stack_with_no_layer": 0.088}, "r2SCAN": {"vacuum_step_hafnia_less_silica_eV": -1.806, "slab_gap_eV": 3.49, "highest_filled_state_shares": {"O": 0.95, "Si": 0.01, "Hf": 0.02, "Ge": 0.02}, "lowest_empty_state_shares": {"O": 0.58, "Si": 0.01, "Hf": 0.11, "Ge": 0.3}, "threshold_shift_V": 0.663, "largest_force_left_eV_per_angstrom": 0.052, "dopants": {"Ge": {"effective_coordination_number": 4.17, "oxygen_bond_angstrom": 1.772, "share_of_its_oxygens_on_Si": 0.27, "share_of_its_oxygens_on_Hf": 0.46}}, "Si_O_Si_bridges": 42, "oxygens_on_one_Si": 12, "O_O_bonds": 0}, "structure_from_the_learned_potentials": {"cell_angstrom": [10.5, 10.5, 31.0], "elements": "O O O O O O Si O Si Si Si O O O O O Si Si Si O O O O O O Si Si Si O O O Si O O O O Si O O O O Si O O O O Si Si O O Si Si O O Si O O O O O Si Si Si Si O O O Si O O O Si O O Hf O O Hf O Hf O O O Hf O Hf O O O O Hf O Hf Hf Hf Hf O O O O O O Hf O O O Hf O Hf O O O O Hf O O Hf Hf O O O Hf O O Hf O Hf O O O Hf Hf O O O Hf Hf O O O O Hf O O Ge O Ge O Ge O O O O O Ge O O Ge O O O O O O O Ge O O O Ge O O O Ge Ge O Ge O Ge Ge", "tags": "101110011011010001010010011000100001011110010000100011110011111001010101211122122221221112212111211211222111121122221212211221122111221221112221111111111111111111111111111111111111", "positions_angstrom": [[7.831, 2.444, 10.361], [5.072, 6.774, 6.784], [5.884, 6.098, 10.226], [8.296, 4.23, 12.151], [2.515, 8.594, 11.177], [7.881, 7.636, 6.446], [1.552, 8.604, 6.789], [5.196, 8.67, 10.549], [4.429, 5.416, 10.004], [4.148, 9.952, 6.621], [7.886, 9.568, 11.48], [3.442, 6.168, 11.004], [2.979, 3.093, 6.691], [7.245, 7.315, 16.834], [3.766, 5.393, 8.513], [9.77, 1.144, 8.878], [4.413, 2.364, 6.922], [5.65, 9.117, 13.628], [8.202, 1.289, 9.282], [4.63, 3.948, 10.603], [1.189, 4.68, 8.273], [5.832, 3.13, 6.614], [0.828, 1.523, 11.888], [2.469, 7.542, 7.653], [9.342, 5.638, 5.725], [2.142, 7.033, 11.328], [1.606, 2.638, 12.794], [9.357, 4.074, 6.172], [6.7, 7.83, 8.638], [0.802, 9.751, 7.652], [1.069, 6.674, 10.161], [0.252, 5.694, 9.134], [4.373, 0.968, 6.074], [9.897, 6.681, 8.133], [2.63, 5.498, 6.19], [7.683, 8.01, 11.03], [3.447, 0.871, 9.075], [7.151, 10.151, 17.202], [0.63, 9.98, 10.309], [3.141, 2.97, 12.38], [9.78, 6.253, 12.418], [7.42, 2.819, 6.894], [1.883, 1.278, 8.892], [6.01, 2.813, 12.391], [0.444, 3.66, 6.084], [4.423, 2.023, 8.511], [1.805, 4.212, 6.816], [0.62, 0.262, 8.892], [6.862, 9.764, 12.737], [3.784, 10.035, 8.214], [9.432, 7.019, 6.593], [6.34, 7.835, 7.06], [1.053, 9.874, 13.191], [9.94, 4.746, 10.187], [6.363, 7.635, 10.174], [1.824, 6.766, 12.9], [8.34, 2.939, 5.486], [7.462, 1.465, 7.827], [5.458, 7.511, 13.275], [3.741, 0.579, 10.635], [4.607, 3.648, 12.197], [9.788, 4.769, 11.805], [5.302, 6.132, 14.1], [3.541, 6.37, 7.239], [8.438, 3.956, 7.57], [7.688, 10.45, 10.1], [2.795, 9.296, 5.916], [7.584, 2.797, 11.937], [5.598, 9.187, 6.496], [9.339, 9.932, 12.058], [0.24, 7.899, 6.05], [0.357, 10.454, 11.834], [7.808, 3.033, 23.496], [4.922, 8.502, 17.735], [10.337, 4.704, 20.021], [8.361, 4.62, 16.929], [7.808, 10.034, 23.496], [3.97, 1.279, 23.993], [1.173, 0.136, 19.52], [1.304, 6.528, 25.088], [7.852, 1.281, 25.453], [10.336, 6.53, 23.694], [10.335, 3.03, 23.696], [7.934, 2.968, 21.394], [2.599, 4.779, 25.464], [1.304, 3.028, 25.089], [1.836, 2.084, 14.323], [3.773, 4.85, 21.822], [9.001, 1.148, 21.919], [7.851, 4.781, 25.451], [6.559, 3.028, 25.083], [3.636, 8.318, 21.87], [9.222, 4.779, 23.98], [2.655, 3.11, 21.396], [4.992, 5.081, 20.028], [7.807, 9.963, 21.226], [0.158, 1.279, 25.509], [1.252, 4.892, 21.457], [10.232, 8.155, 14.866], [5.412, 1.278, 25.514], [2.859, 4.937, 17.737], [10.059, 2.634, 15.66], [1.305, 10.028, 25.089], [0.158, 4.78, 25.51], [2.558, 6.532, 23.507], [8.918, 6.022, 19.681], [0.273, 6.492, 14.071], [7.191, 8.508, 19.518], [4.978, 1.12, 19.973], [10.334, 10.028, 23.697], [3.607, 6.702, 19.849], [3.643, 9.947, 19.838], [5.082, 10.029, 23.701], [6.558, 6.528, 25.082], [2.599, 1.282, 25.465], [5.411, 8.278, 25.514], [4.994, 8.363, 19.989], [9.222, 1.279, 23.981], [3.723, 1.302, 21.788], [2.557, 3.033, 23.506], [7.809, 6.532, 23.496], [7.845, 6.444, 21.244], [0.945, 6.337, 19.236], [2.599, 8.281, 25.462], [3.971, 8.278, 23.991], [8.686, 8.231, 21.838], [0.565, 8.764, 18.964], [5.412, 4.778, 25.514], [7.851, 8.28, 25.45], [7.35, 2.848, 15.047], [2.317, 6.671, 21.347], [2.375, 10.095, 21.345], [0.157, 8.277, 25.511], [5.083, 3.028, 23.701], [6.728, 4.438, 20.814], [6.559, 10.027, 25.083], [9.222, 8.278, 23.98], [1.897, 8.019, 17.595], [6.846, 1.563, 20.546], [4.624, 6.433, 15.577], [5.083, 6.528, 23.699], [3.97, 4.778, 23.992], [2.557, 10.035, 23.506], [9.42, 4.956, 14.699], [10.024, 4.297, 16.342], [1.164, 1.388, 21.642], [10.344, 1.12, 20.45], [5.499, 5.722, 18.223], [8.794, 1.879, 14.642], [4.641, 4.922, 13.248], [9.546, 2.741, 20.079], [9.075, 4.751, 21.854], [4.299, 9.825, 13.046], [9.307, 10.268, 19.878], [7.742, 4.546, 15.279], [8.491, 1.829, 12.896], [0.793, 5.714, 16.133], [1.99, 3.424, 18.014], [9.143, 0.201, 14.92], [9.53, 8.532, 17.82], [0.576, 3.949, 12.595], [4.061, 0.409, 15.659], [0.268, 3.966, 17.922], [1.633, 3.1, 19.672], [1.276, 10.363, 15.941], [7.807, 8.669, 17.833], [4.247, 3.106, 19.953], [6.817, 5.694, 14.466], [2.507, 2.128, 17.082], [2.485, 1.103, 15.65], [5.893, 6.788, 20.96], [5.092, 0.815, 18.079], [5.811, 9.888, 21.048], [5.543, 6.957, 16.998], [5.37, 10.158, 16.738], [5.827, 9.239, 15.212], [3.946, 9.524, 11.377], [1.195, 8.375, 20.941], [1.711, 6.302, 17.613], [0.15, 9.82, 14.718]]}, "structure_after_r2SCAN": {"cell_angstrom": [10.5, 10.5, 31.0], "elements": "O O O O O O Si O Si Si Si O O O O O Si Si Si O O O O O O Si Si Si O O O Si O O O O Si O O O O Si O O O O Si Si O O Si Si O O Si O O O O O Si Si Si Si O O O Si O O O Si O O Hf O O Hf O Hf O O O Hf O Hf O O O O Hf O Hf Hf Hf Hf O O O O O O Hf O O O Hf O Hf O O O O Hf O O Hf Hf O O O Hf O O Hf O Hf O O O Hf Hf O O O Hf Hf O O O O Hf O O Ge O Ge O Ge O O O O O Ge O O Ge O O O O O O O Ge O O O Ge O O O Ge Ge O Ge O Ge Ge", "tags": "101110011011010001010010011000100001011110010000100011110011111001010101211122122221221112212111211211222111121122221212211221122111221221112221111111111111111111111111111111111111", "positions_angstrom": [[7.772, 2.472, 10.291], [5.072, 6.774, 6.784], [5.876, 6.071, 10.224], [8.239, 4.182, 12.117], [2.484, 8.577, 11.132], [7.881, 7.636, 6.446], [1.552, 8.604, 6.789], [5.185, 8.655, 10.505], [4.416, 5.41, 9.998], [4.148, 9.952, 6.621], [7.866, 9.53, 11.477], [3.437, 6.162, 11.002], [2.979, 3.093, 6.691], [7.092, 7.175, 16.686], [3.766, 5.393, 8.513], [9.77, 1.144, 8.878], [4.413, 2.364, 6.922], [5.582, 8.994, 13.545], [8.202, 1.289, 9.282], [4.576, 3.917, 10.534], [1.189, 4.68, 8.273], [5.832, 3.13, 6.614], [0.711, 1.501, 11.856], [2.469, 7.542, 7.653], [9.342, 5.638, 5.725], [2.128, 7.017, 11.318], [1.527, 2.604, 12.734], [9.357, 4.074, 6.172], [6.7, 7.83, 8.638], [0.802, 9.751, 7.652], [1.053, 6.654, 10.166], [0.252, 5.694, 9.134], [4.373, 0.968, 6.074], [9.897, 6.681, 8.133], [2.63, 5.498, 6.19], [7.675, 7.981, 11.008], [3.447, 0.871, 9.075], [7.026, 10.036, 17.042], [0.604, 9.954, 10.291], [3.048, 2.888, 12.245], [9.723, 6.224, 12.344], [7.42, 2.819, 6.894], [1.883, 1.278, 8.892], [5.928, 2.747, 12.307], [0.444, 3.66, 6.084], [4.423, 2.023, 8.511], [1.805, 4.212, 6.816], [0.62, 0.262, 8.892], [6.821, 9.676, 12.723], [3.784, 10.035, 8.214], [9.432, 7.019, 6.593], [6.34, 7.835, 7.06], [1.037, 9.873, 13.174], [9.907, 4.725, 10.143], [6.352, 7.607, 10.164], [1.779, 6.75, 12.879], [8.34, 2.939, 5.486], [7.462, 1.465, 7.827], [5.37, 7.402, 13.141], [3.742, 0.566, 10.628], [4.516, 3.559, 12.106], [9.726, 4.732, 11.755], [5.163, 6.039, 13.983], [3.541, 6.37, 7.239], [8.438, 3.956, 7.57], [7.698, 10.462, 10.129], [2.795, 9.296, 5.916], [7.504, 2.766, 11.868], [5.598, 9.187, 6.496], [9.325, 9.84, 12.07], [0.24, 7.899, 6.05], [0.317, 10.414, 11.813], [7.56, 2.876, 23.299], [4.76, 8.375, 17.587], [10.125, 4.56, 19.829], [8.261, 4.493, 16.83], [7.56, 9.877, 23.3], [3.722, 1.123, 23.797], [0.983, 0.032, 19.34], [1.056, 6.372, 24.892], [7.604, 1.125, 25.257], [10.088, 6.374, 23.498], [10.088, 2.873, 23.5], [7.718, 2.825, 21.192], [2.351, 4.622, 25.268], [1.057, 2.872, 24.892], [1.813, 2.067, 14.254], [3.551, 4.718, 21.618], [8.786, 1.003, 21.725], [7.604, 4.624, 25.255], [6.311, 2.871, 24.886], [3.411, 8.16, 21.681], [8.974, 4.623, 23.784], [2.442, 2.968, 21.213], [4.779, 4.934, 19.813], [7.594, 9.814, 21.028], [-0.09, 1.122, 25.312], [1.036, 4.735, 21.267], [10.159, 8.111, 14.776], [5.164, 1.121, 25.318], [2.724, 4.808, 17.674], [9.995, 2.593, 15.442], [1.057, 9.871, 24.892], [-0.09, 4.623, 25.314], [2.31, 6.376, 23.31], [8.719, 5.885, 19.491], [0.2, 6.446, 14.002], [7.006, 8.378, 19.345], [4.767, 0.975, 19.823], [10.086, 9.872, 23.501], [3.398, 6.566, 19.647], [3.429, 9.8, 19.662], [4.835, 9.872, 23.505], [6.311, 6.371, 24.886], [2.351, 1.125, 25.269], [5.164, 8.121, 25.317], [4.787, 8.222, 19.803], [8.974, 1.122, 23.785], [3.499, 1.149, 21.611], [2.309, 2.877, 23.309], [7.561, 6.376, 23.299], [7.626, 6.294, 21.043], [0.76, 6.204, 19.088], [2.352, 8.124, 25.266], [3.723, 8.122, 23.795], [8.468, 8.078, 21.651], [0.385, 8.674, 18.777], [5.164, 4.622, 25.317], [7.603, 8.124, 25.254], [7.247, 2.759, 14.944], [2.103, 6.521, 21.145], [2.154, 9.951, 21.164], [-0.09, 8.121, 25.314], [4.835, 2.872, 23.505], [6.512, 4.286, 20.614], [6.311, 9.871, 24.887], [8.974, 8.122, 23.784], [1.758, 7.907, 17.457], [6.636, 1.401, 20.388], [4.437, 6.341, 15.43], [4.835, 6.371, 23.503], [3.722, 4.622, 23.796], [2.309, 9.878, 23.31], [9.272, 4.947, 14.602], [9.918, 4.224, 16.182], [0.935, 1.235, 21.485], [10.134, 0.986, 20.267], [5.336, 5.588, 18.035], [8.69, 1.803, 14.527], [4.507, 4.818, 13.16], [9.332, 2.592, 19.878], [8.858, 4.598, 21.654], [4.256, 9.755, 12.991], [9.12, 10.118, 19.69], [7.618, 4.463, 15.192], [8.381, 1.739, 12.786], [0.722, 5.605, 16.012], [1.847, 3.29, 17.877], [9.046, 0.136, 14.856], [9.368, 8.376, 17.635], [0.513, 3.927, 12.558], [4.0, 0.331, 15.512], [0.133, 3.83, 17.756], [1.425, 2.912, 19.508], [1.177, 10.335, 15.892], [7.65, 8.539, 17.668], [4.037, 2.953, 19.781], [6.658, 5.588, 14.396], [2.517, 2.052, 16.965], [2.423, 1.024, 15.541], [5.679, 6.631, 20.753], [4.957, 0.642, 17.956], [5.597, 9.735, 20.88], [5.386, 6.846, 16.833], [5.247, 10.023, 16.602], [5.686, 9.035, 15.132], [3.92, 9.49, 11.321], [0.987, 8.243, 20.746], [1.605, 6.19, 17.512], [0.066, 9.776, 14.657]]}, "run_times": ["melt and quench of 2 cells with the learned potential PET-MAD, 64 runs (180 atoms): 3,212 to 9,440 s each on 4 vCPUs (AMD EPYC, Intel Xeon).", "r²SCAN relaxation, 128 runs (180 atoms): 86 to 940 s each on 16 vCPUs (AMD EPYC, Intel Xeon).", "HSE06 single point, 4 runs (180 atoms): 495 to 1,134 s each on 16 vCPUs (AMD EPYC)."]}